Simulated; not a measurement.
{"material": "amorphous Si₀.₈B₀.₂O₁.₉ on 4H-SiC", "family": "amorphous insulators on GaN and silicon carbide", "design": {"channel": "4H-SiC", "host": "Si", "guest": "B", "share": 0.2, "nitrogen": 0}, "what": "one cell of amorphous Si₀.₈B₀.₂O₁.₉", "formula": "B8O76Si32", "method": "Quenched from the melt with the learned potential PET-MAD, which also gave the vibrations, and relaxed with its cell in r²SCAN (our DFT code). The gap with vibrations is from one snapshot, so its difference from the gap at rest is noisy. A gap is at Γ. It passes over one filled level for every 20 anions, and up to as many empty ones that are spread over fewer than ten atoms. The optical permittivity is from r²SCAN in VASP.", "check_against_measurements": {"summary": "Barriers for holes were compared with 18 photoemission values from three groups, mostly of simple oxides on GaN. A change of insulator within one group's values was 0.63 eV off, against 1.03 eV for predicting no change, but among the metal oxides alone it was hardly better than predicting no change. Barriers for electrons failed the same check (1.6 eV off, no better than no change), and oxynitrides, the interface's own dipole and the other properties are unchecked.", "properties": {"barrier for holes": {"bar": "missed, with an error in a change of 0.63 eV, where 0.5 was allowed and predicting no change gives 1.03", "least_change_taken_as_resolved": "0.65 eV"}}, "failed": {"barrier for electrons": "an error in a change of 1.63 eV, against a bar of 0.50 and 1.60 for predicting no change"}}, "known_limit": "Against 12 measured cases on GaN and SiC, ten of this method's conduction edges were within about 0.8 eV, as often high as low. MgO's was about 3 eV too low, and that of an oxide of Al and Ti 1.5 eV too high. So a change in the barrier for electrons between insulators was no better than predicting none.", "caveats": ["By our own rule, a cell is partly crystallised if its cations' strongest Bragg peak is over half a perfect crystal's. Glassy ones have 0.15 to 0.4 of it, and some lie between.", "The hybrid's gaps of these glasses can miss those of real films by about 2 eV either way. Silica's is 9.9 eV against a measured 8.9 (Afanas'ev and Stesmans, 2000), and MgO's barriers on GaN are 2.3 eV for holes and 0.1 for electrons, against a measured 1.2 and 2.8 (Supardan and colleagues, 2019)."], "quench_ps": 13.8, "partly_crystallised": false, "density_g_cm3": 2.188, "optical_permittivity_zz": 2.143, "gap_ev": {"r2scan": 6.309, "hse06": 7.433, "dielectric_dependent_pbe0": 10.487, "dielectric_dependent_pbe0_with_vibrations": 9.991}, "cations": {"B": {"anions_around": 2.875, "median_bond_angstrom": 1.366}, "Si": {"anions_around": 4.0, "median_bond_angstrom": 1.623}}, "largest_force_left_ev_angstrom": 0.03, "structure_from_learned_potential": {"lattice_angstrom": [[11.845, 0.0, 0.0], [0.0, 11.845, 0.0], [0.0, 0.0, 11.845]], "sites_fractional": [["O", 0.2098, 0.4023, 0.1211], ["O", 0.3229, 0.1324, 0.5821], ["O", 0.9029, 0.581, 0.5034], ["O", 0.7607, 0.2402, 0.7327], ["Si", 0.2779, 0.7964, 0.7299], ["Si", 0.0871, 0.9239, 0.6918], ["B", 0.4419, 0.4456, 0.4718], ["Si", 0.893, 0.4431, 0.5158], ["O", 0.3713, 0.192, 0.3751], ["O", 0.6426, 0.3411, 0.4612], ["O", 0.9455, 0.0054, 0.9293], ["Si", 0.4813, 0.0047, 0.0423], ["O", 0.7395, 0.0835, 0.5708], ["O", 0.0163, 0.4901, 0.9885], ["B", 0.2702, 0.1193, 0.91], ["Si", 0.0441, 0.8112, 0.1439], ["B", 0.8607, 0.6605, 0.5682], ["O", 0.2115, 0.1562, 0.1955], ["O", 0.1475, 0.6878, 0.4303], ["Si", 0.1473, 0.4076, 0.2421], ["O", 0.1339, 0.1492, 0.4611], ["Si", 0.0584, 0.0333, 0.001], ["O", 0.5894, 0.9343, 0.0824], ["Si", 0.8461, 0.3451, 0.743], ["O", 0.2074, 0.587, 0.0466], ["O", 0.2373, 0.3629, 0.3345], ["Si", 0.3623, 0.312, 0.3122], ["O", 0.6919, 0.3654, 0.2383], ["O", 0.727, 0.5838, 0.2363], ["O", 0.1216, 0.4828, 0.6936], ["O", 0.4259, 0.9892, 0.4585], ["O", 0.088, 0.9255, 0.0817], ["O", 0.485, 0.9349, 0.8036], ["Si", 0.0747, 0.3627, 0.6525], ["O", 0.4466, 0.4083, 0.3602], ["O", 0.6141, 0.508, 0.0602], ["O", 0.3453, 0.1032, 0.8207], ["O", 0.5243, 0.097, 0.9497], ["O", 0.9386, 0.1141, 0.4861], ["Si", 0.8719, 0.9498, 0.8275], ["Si", 0.8745, 0.8518, 0.3402], ["Si", 0.7101, 0.1164, 0.7024], ["O", 0.6227, 0.79, 0.2342], ["Si", 0.5703, 0.6046, 0.9703], ["O", 0.3034, 0.1926, 0.9936], ["O", 0.331, 0.8691, 0.6269], ["O", 0.7428, 0.7718, 0.0506], ["O", 0.8221, 0.4512, 0.0811], ["Si", 0.8811, 0.4885, 0.9641], ["O", 0.0912, 0.8274, 0.5958], ["Si", 0.3283, 0.1756, 0.1265], ["Si", 0.7332, 0.318, 0.3613], ["Si", 0.7098, 0.4752, 0.155], ["O", 0.1178, 0.5377, 0.2719], ["O", 0.3576, 0.4616, 0.0068], ["O", 0.0186, 0.1097, 0.3032], ["O", 0.3646, 0.7805, 0.8348], ["O", 0.1664, 0.0661, 0.9191], ["Si", 0.4145, 0.1225, 0.4829], ["B", 0.2581, 0.4834, 0.0582], ["O", 0.2958, 0.5014, 0.8226], ["Si", 0.0863, 0.6097, 0.9855], ["O", 0.9785, 0.3104, 0.735], ["Si", 0.187, 0.6532, 0.3034], ["O", 0.0258, 0.7152, 0.0475], ["O", 0.3961, 0.9133, 0.982], ["O", 0.1144, 0.6349, 0.8545], ["O", 0.4098, 0.5526, 0.4941], ["Si", 0.3464, 0.8832, 0.4921], ["O", 0.132, 0.0469, 0.6561], ["O", 0.4707, 0.3686, 0.5531], ["O", 0.5633, 0.6387, 0.3704], ["Si", 0.1114, 0.8156, 0.4634], ["Si", 0.8081, 0.0846, 0.4503], ["O", 0.3915, 0.2837, 0.1821], ["O", 0.8234, 0.8273, 0.8586], ["B", 0.0306, 0.1246, 0.4174], ["O", 0.7614, 0.1838, 0.3654], ["O", 0.3255, 0.6359, 0.3029], ["O", 0.5735, 0.122, 0.7314], ["O", 0.8404, 0.3937, 0.4013], ["Si", 0.6756, 0.6885, 0.3072], ["B", 0.417, 0.874, 0.8752], ["Si", 0.4278, 0.6503, 0.3982], ["B", 0.3775, 0.5072, 0.9028], ["Si", 0.1954, 0.5718, 0.7638], ["Si", 0.4827, 0.0718, 0.8209], ["O", 0.4791, 0.5541, 0.883], ["O", 0.1428, 0.7584, 0.2255], ["O", 0.4125, 0.7741, 0.4484], ["O", 0.5293, 0.7137, 0.0454], ["Si", 0.6194, 0.8033, 0.1003], ["O", 0.9908, 0.8494, 0.4118], ["O", 0.0487, 0.3134, 0.2302], ["Si", 0.7754, 0.722, 0.9264], ["O", 0.7852, 0.7484, 0.3679], ["O", 0.1725, 0.2704, 0.6452], ["O", 0.8223, 0.7327, 0.6304], ["O", 0.2212, 0.8955, 0.4338], ["O", 0.8637, 0.6194, 0.9297], ["B", 0.5509, 0.2943, 0.5111], ["O", 0.0167, 0.3874, 0.5301], ["O", 0.7669, 0.0276, 0.789], ["O", 0.6622, 0.6577, 0.8832], ["O", 0.8337, 0.4093, 0.863], ["Si", 0.0767, 0.1806, 0.2015], ["O", 0.1729, 0.8687, 0.7833], ["O", 0.5348, 0.1806, 0.5136], ["Si", 0.1883, 0.1482, 0.5873], ["O", 0.9577, 0.9379, 0.7242], ["O", 0.8086, 0.9675, 0.3773], ["O", 0.0256, 0.14, 0.0819], ["O", 0.8219, 0.4241, 0.632], ["O", 0.9258, 0.8387, 0.2115], ["O", 0.246, 0.6711, 0.6857], ["O", 0.411, 0.0663, 0.141]]}, "structure_after_r2scan": {"lattice_angstrom": [[11.578, -0.204, 0.295], [-0.204, 11.738, -0.161], [0.295, -0.161, 12.307]], "sites_fractional": [["O", 0.2174, 0.387, 0.124], ["O", 0.3167, 0.1227, 0.5741], ["O", 0.9009, 0.5974, 0.517], ["O", 0.7634, 0.2411, 0.7246], ["Si", 0.2889, 0.8008, 0.7131], ["Si", 0.0837, 0.9174, 0.6841], ["B", 0.4352, 0.4549, 0.4546], ["Si", 0.9011, 0.4589, 0.5294], ["O", 0.3802, 0.1936, 0.3775], ["O", 0.6435, 0.3627, 0.4635], ["O", 0.9311, 0.9952, 0.9349], ["Si", 0.4836, 0.9904, 0.0396], ["O", 0.7335, 0.0787, 0.5724], ["O", 0.0112, 0.4916, 0.9639], ["B", 0.2668, 0.1133, 0.9163], ["Si", 0.0436, 0.8049, 0.1412], ["B", 0.8434, 0.6762, 0.5721], ["O", 0.2045, 0.1456, 0.1954], ["O", 0.1455, 0.6957, 0.4136], ["Si", 0.1505, 0.3998, 0.2425], ["O", 0.1372, 0.1376, 0.4503], ["Si", 0.046, 0.0257, 0.0027], ["O", 0.5917, 0.9354, 0.0925], ["Si", 0.8444, 0.3517, 0.742], ["O", 0.1967, 0.5691, 0.0542], ["O", 0.2382, 0.354, 0.3282], ["Si", 0.3673, 0.3057, 0.3077], ["O", 0.7164, 0.374, 0.2534], ["O", 0.7513, 0.5959, 0.2351], ["O", 0.1534, 0.4718, 0.7125], ["O", 0.4461, 0.9973, 0.4537], ["O", 0.0824, 0.9194, 0.0754], ["O", 0.4923, 0.932, 0.7998], ["Si", 0.084, 0.3702, 0.6544], ["O", 0.4505, 0.4106, 0.3487], ["O", 0.6051, 0.5016, 0.1001], ["O", 0.3463, 0.0967, 0.8293], ["O", 0.5276, 0.0851, 0.9509], ["O", 0.9362, 0.1253, 0.4868], ["Si", 0.8604, 0.9428, 0.8311], ["Si", 0.8811, 0.8586, 0.3455], ["Si", 0.7119, 0.1142, 0.7011], ["O", 0.6567, 0.8101, 0.2465], ["Si", 0.5546, 0.5969, 0.0217], ["O", 0.3024, 0.182, 0.0006], ["O", 0.3542, 0.8674, 0.6136], ["O", 0.7479, 0.7744, 0.0551], ["O", 0.8182, 0.4577, 0.0722], ["Si", 0.8725, 0.4933, 0.9541], ["O", 0.0835, 0.8212, 0.5873], ["Si", 0.3258, 0.1624, 0.1264], ["Si", 0.7446, 0.329, 0.3739], ["Si", 0.7199, 0.4791, 0.1677], ["O", 0.1203, 0.5308, 0.2711], ["O", 0.2815, 0.4229, 0.9441], ["O", 0.0104, 0.1037, 0.3054], ["O", 0.363, 0.7782, 0.8186], ["O", 0.1571, 0.0629, 0.921], ["Si", 0.4199, 0.1289, 0.4821], ["B", 0.2326, 0.4584, 0.0414], ["O", 0.349, 0.54, 0.8007], ["Si", 0.0926, 0.6067, 0.9803], ["O", 0.9795, 0.3216, 0.734], ["Si", 0.1872, 0.6544, 0.2911], ["O", 0.0246, 0.7071, 0.0464], ["O", 0.4119, 0.8879, 0.9759], ["O", 0.1468, 0.6379, 0.8611], ["O", 0.3993, 0.5623, 0.4715], ["Si", 0.3617, 0.8888, 0.4844], ["O", 0.1112, 0.0453, 0.6437], ["O", 0.4569, 0.3855, 0.5381], ["O", 0.5665, 0.6397, 0.3493], ["Si", 0.1151, 0.822, 0.4593], ["Si", 0.8042, 0.09, 0.4544], ["O", 0.398, 0.2676, 0.1826], ["O", 0.786, 0.827, 0.8583], ["B", 0.029, 0.1222, 0.414], ["O", 0.7595, 0.1918, 0.3795], ["O", 0.3283, 0.6402, 0.2863], ["O", 0.5742, 0.1243, 0.7372], ["O", 0.8567, 0.3993, 0.419], ["Si", 0.6908, 0.6965, 0.3079], ["B", 0.4241, 0.8637, 0.8665], ["Si", 0.4281, 0.6557, 0.3773], ["B", 0.3613, 0.5016, 0.9017], ["Si", 0.2239, 0.5782, 0.7618], ["Si", 0.4851, 0.0679, 0.8265], ["O", 0.443, 0.5411, 0.9695], ["O", 0.1444, 0.7543, 0.2136], ["O", 0.4209, 0.7826, 0.4244], ["O", 0.5304, 0.7112, 0.0968], ["Si", 0.6296, 0.8099, 0.1207], ["O", 0.001, 0.8688, 0.4083], ["O", 0.0443, 0.3066, 0.2323], ["Si", 0.7588, 0.7188, 0.9329], ["O", 0.7944, 0.75, 0.3816], ["O", 0.167, 0.2676, 0.6261], ["O", 0.7914, 0.7482, 0.6257], ["O", 0.2317, 0.9034, 0.441], ["O", 0.8554, 0.624, 0.9191], ["B", 0.5461, 0.3139, 0.5102], ["O", 0.0304, 0.418, 0.5451], ["O", 0.7728, 0.0307, 0.7823], ["O", 0.6389, 0.643, 0.9204], ["O", 0.8195, 0.4102, 0.8607], ["Si", 0.0678, 0.1717, 0.2028], ["O", 0.1832, 0.8778, 0.7607], ["O", 0.5336, 0.1991, 0.5226], ["Si", 0.1801, 0.1419, 0.5745], ["O", 0.9581, 0.9121, 0.7406], ["O", 0.8094, 0.9725, 0.3805], ["O", 0.014, 0.1295, 0.0892], ["O", 0.8233, 0.4343, 0.6405], ["O", 0.9284, 0.8345, 0.2186], ["O", 0.2478, 0.6745, 0.6719], ["O", 0.3995, 0.0477, 0.1321]]}, "run_times": ["r²SCAN and HSE06 on the channel's crystal in our DFT code (8 atoms): 8 s on 16 vCPUs (Intel Xeon).", "melt, quench and vibrations of the glass with PET-MAD, 6 runs (116 atoms): 1,017 to 2,958 s each on 4 vCPUs (AMD EPYC, Intel Xeon).", "r²SCAN relaxation of the glass in our DFT code, 6 runs (116 atoms): 87 to 425 s each on 16 vCPUs (AMD EPYC, Intel Xeon).", "levels of the glass in our DFT code, once with HSE06 and twice with dielectric-dependent PBE0, 6 runs (116 atoms): 215 to 599 s each on 16 vCPUs (AMD EPYC, Intel Xeon).", "melt and quench of the insulator on the channel with PET-MAD, 10 runs (296 atoms): 900 to 2,930 s each on 16 vCPUs (AMD EPYC, Intel Xeon).", "r²SCAN relaxation of the stack in our DFT code, 10 runs (392 atoms): 201 to 431 s each on 16 vCPUs (Intel Xeon)."]}